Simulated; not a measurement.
{"formula": "Al4C3", "space_group": "R-3m", "property": "large polarons", "method": {"name": "r²SCAN, by Fröhlich's model and Feynman's solution of it, from the band masses, the Born charges and the vibrations at Γ", "program": "dft", "known_error": "In our tests on six simple semiconductors and halides, the electrons' coupling lay within 20% of the value that follows from measurements in five (listed by Devreese, arXiv:cond-mat/0004497) and was half of it in CuCl (whose measured phonon we took from memory), and holes, edges of d or f bands and compounds of Pb, Bi or Po weren't tested."}, "notes": ["Masses are in electron masses, at the polar phonons' energy from each band edge, and α is the Fröhlich coupling. The model leaves out short-range forces, which can trap a carrier whatever its α.", "Here k is in the reciprocal vectors of the cell that is given.", "The remaining notes are on the crystal's structure and ground state.", "The gap in r²SCAN is typically 20 to 30% too narrow, by our tests."], "structure": {"cell": {"a": 3.337, "c": 24.948}, "sites": [["Al", "6c", 0, 0, 0.1301], ["Al", "6c", 0, 0, 0.2935], ["C", "3a", 0, 0, 0], ["C", "6c", 0, 0, 0.2168]], "relaxed_in": "r²SCAN", "starting_structure": "a measured one from the Crystallography Open Database"}, "values": {"electron_frohlich_coupling": 0.615, "electron_polaron_binding_meV": 54, "electron_polaron_mass_m_e": 0.4, "hole_frohlich_coupling": 1.25, "hole_polaron_binding_meV": 110, "hole_polaron_mass_m_e": 2.5, "mean_longitudinal_polar_phonon_meV": 86}, "ground_state": {"method": "r²SCAN", "program": "dft", "energy_above_hull_meV_per_atom": 0, "magnetic_order": "none"}, "notes_on_the_results": {"notes": ["ε∞ is 7.24 and ε₀ is 15.9, and 1/ε∞ − 1/ε₀, as a mean over directions, is 0.0755. The longitudinal polar modes that screen most lie between 60 and 108 meV.", "Electrons, at the zone-boundary point k = (0.5, 0, 0.5): the conductivity mass is 0.35, and α uses ⟨√m⟩² = 0.42. Summed over the polar modes, α is 0.61, and with a mean phonon of 87 meV the length √(ħ/2mω) is 10.3 Å. The polaron is bound by 53.6 meV, and its mass is 0.40. With the band's anisotropy, the coupling is taken to add to the polaron's mass as α = 0.72 would in a round band. By direction and band, the masses run from about 0.19 to 1.3 or more, so one mass stands for them only roughly. Another valley, 0.09 eV further from the gap, is left out.", "Holes, at Γ: the conductivity mass is 1.9, and α uses ⟨√m⟩² = 1.7, over 2 bands. Summed over the polar modes, α is 1.25, and with a mean phonon of 87 meV the length √(ħ/2mω) is 5.1 Å. That is only a few atomic spacings, so the model's values are rough. The polaron is bound by 110 meV, and its mass is 2.5. With the band's anisotropy, the coupling is taken to add to the polaron's mass as α = 1.46 would in a round band. By direction and band, the masses run from about 0.28 to 8.0 or more, so one mass stands for them only roughly."]}, "run_times": {"this_property": ["r²SCAN DFPT Γ-point phonons, permittivity and Born charges with their ground state (7 atoms, 256 k-points, 256-point k-mesh for the field's response in a reduced basis): 94 s on 16 vCPUs (Intel Xeon).", "r²SCAN single point with band energies, 5 runs (7 atoms, 121 k-points): from 1 s to 2 s (both of those: bands at 6 k-points) on 4 vCPUs, summing to 9 s.", "Together these used 26 vCPU-minutes."]}}